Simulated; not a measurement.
{"formula": "MnF2", "space_group": "P4_2/mnm", "property": "the band gap in the modified Becke–Johnson potential, a semilocal stand-in for a hybrid", "method": {"name": "the mBJ potential, starting from the crystal as relaxed in r²SCAN+U (U = 1.7 eV on Mn)", "program": "VASP 6.6.1", "run_in": "mBJ", "in_general": "Tran and Blaha's potential (2009) is made for gaps. It is self-consistent on the ground state's structure and magnetic order, without spin–orbit coupling. In our tests against measured gaps, it erred by 0.2 eV without bias for 29 common s–p semiconductors, where r²SCAN was 0.55 too low. mBJ averaged 0.7 too low for wide-gap insulators, 0.4 for empty d shells and 1.3 for copper(I). Open d shells can be far off. VASP gives the potential and its levels, and our own scripts find the band edges.", "caveats": ["The authors of mBJ fitted its two parameters to the measured band gaps of 23 solids, and this crystal may have been among them."]}, "structure": {"cell": {"a": 4.887, "c": 3.319}, "sites": [["Mn", "2a", 0, 0, 0], ["F", "4f", 0.3051, 0.3051, 0]], "relaxed_in": "r²SCAN+U (U = 1.7 eV on Mn)", "starting_structure": "a measured one from the Crystallography Open Database"}, "values": {"band_gap_in_mBJ_in_eV": 5.39, "excess_of_the_least_direct_gap_over_the_band_gap_in_mBJ_in_eV": 0.02}, "notes_on_the_results": {"notes": ["Band gap in mBJ, by VASP, on the structure and in the magnetic order that r²SCAN+U gave: 5.39 eV, indirect, from X to Γ. The least direct gap is 5.41 eV, at Γ.", "The potential's strength c, which follows from the cell's mean of |∇ρ|/ρ, is 1.53. Becke and Johnson's own potential has c = 1.", "Band gap in r²SCAN+U itself, by our DFT code in the ground state: 3.65 eV, indirect, from X to Γ.", "Moments within atomic spheres in mBJ: Mn 4.41 μB (r²SCAN+U has 4.26)."]}, "run_times": {"this_calculation": ["VASP, mBJ ground state and band-edge search, including its r²SCAN start (6 atoms, 175 k-points, spin-polarised): 7.6 min on 16 vCPUs (AMD EPYC)."]}}